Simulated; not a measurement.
{"formula": "NiAgSb4", "space_group": "P2_1/c", "property": "Mössbauer parameters", "of": {"nucleus": "121Sb"}, "method": {"name": "r²SCAN", "program": "dft", "known_error": "In our tests its isomer shifts missed 16 measured ones by 0.5 mm/s on average, and its quadrupole couplings missed 83 measured ones of various elements, three of them Sb's, by 10% in the median."}, "notes": ["The parameters are for atoms at rest. Velocities are for the γ ray of 37.13 keV. The coupling is eQVzz, for the ground level's tabulated quadrupole moment Q of −543 mb (Stone, IAEA, INDC(NDS)-0833, 2021). A site's number counts its element's sites in the structure's order.", "The isomer shift is against InSb, from the density at the nucleus by a straight line that is fitted to the measured shifts of 16 sites. In our tests that line put InSb itself at +0.47 mm/s, and not at zero. How well it ranks similar crystals hasn't been tested.", "Spin–orbit coupling is left out, which can move the gradients at and beside Sb. In our tests it moved some heavy elements' by next to nothing, and Bi's in Bi₂Se₃ by over half."], "values": {"sites": {"Sb1": {"isomer_shift_mm_per_s": -1.66, "quadrupole_coupling_mm_per_s": 3.22, "Vzz_1e21_V_per_m2": -7.34, "asymmetry": 0.23, "Vzz_axis": "at 25° to its shortest bond (to Ni)"}, "Sb2": {"isomer_shift_mm_per_s": -1.67, "quadrupole_coupling_mm_per_s": 4.12, "Vzz_1e21_V_per_m2": -9.39, "asymmetry": 0.21, "Vzz_axis": "towards a neighbouring Ni"}}, "mean_isomer_shift_mm_per_s": -1.67}, "structure": {"cell": {"a": 6.552, "b": 6.498, "c": 6.496, "beta": 90.5}, "sites": [["Ni", "2a", 0, 0, 0], ["Ag", "2d", 0.5, 0, 0.5], ["Sb", "4e", 0.1086, 0.1377, 0.639], ["Sb", "4e", 0.3533, 0.6165, 0.6137]], "relaxed_in": "r²SCAN", "starting_structure": "a calculated one from the Alexandria database"}, "ground_state": {"method": "r²SCAN", "program": "dft", "energy_above_hull_meV_per_atom": 100, "magnetic_order": "none"}, "notes_on_the_results": {"notes": ["By Löwdin's projections, Sb1's valence shell holds 1.80 s and 3.34 p electrons, of which the p orbital along the axis of Vzz holds 1.17 electrons, and the two across it 1.09 each on average; Sb2's valence shell holds 1.79 s and 3.37 p electrons, of which the p orbital along the axis of Vzz holds 1.19 electrons, and the two across it 1.09 each on average. These counts move charge from anions to cations, so they compare only between sites with like neighbours, and to about 0.03 electron. In our tests an imbalance of under 0.2 electron followed the gradient poorly. In a few test crystals an s electron was worth about −19 mm/s of shift, and a p electron +1."]}, "run_times": {"this_property": ["r²SCAN single point with electric field gradients, 2 runs (12 atoms): 8 s (320 k-points) and 45 s (686 k-points) on 16 vCPUs.", "r²SCAN single point (12 atoms, 320 k-points): 30 s on 16 vCPUs (Intel Xeon).", "Together these used 22 vCPU-minutes."]}}